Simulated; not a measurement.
{"formula": "C5H5AgN2O4", "space_group": "C2/c", "property": "orbital make-up of the electronic states", "method": {"name": "r²SCAN+rVV10, with Löwdin's projections of the states", "program": "our DFT code", "known_error": "In our tests on 61 crystals, our DFT code and VASP agreed within 0.05 eV on a centre and 1 point on a share nine times in ten, but another choice of orbitals often changes a share by 10 to 60% of itself, and typically moves a centre by 0.1 eV, or by 0.3 for an early metal's d and 0.7 for a metal's p."}, "notes": ["Our DFT code projects the states on free atoms' orbitals, made orthogonal by Löwdin's method, and our own script averages over energy, so counts and shares are approximate.", "A shell's centre is the mean energy of the middle 80% of its filled states, over all its element's atoms, and its marks are the means around their 10% and 90% points. Its count includes its share of the bonds, so a formally empty shell has one too.", "Energies are from the valence-band top, and states are counted down to −12 eV. A shell may have gaps between its marks, so its centre is a mean and needn't be a level. Weight in a distant band can pull a mark far out, and the centre too.", "The shares of the highest filled and the lowest empty state are means over any states that are degenerate with them. Those within 0.3 eV can differ, since a flatter band nearby can outweigh that state.", "The rest of the states lies in shells that aren't named, such as most elements' outer s, or in no orbital, as between the atoms. Most metals' empty p shells aren't projected on, so their neighbours' counts and shares take in part of that weight.", "The remaining notes are on the crystal's structure and ground state.", "r²SCAN+rVV10 puts Cu's and Ag's filled d levels too high, so such a compound's gap is typically 0.6 to 1.1 eV too narrow, and can close."], "caution": "Some of these results are doubtful; see the notes after them.", "structure": {"cell": {"a": 18.781, "b": 3.485, "c": 21.28, "beta": 103.65}, "sites": [["Ag", "8f", 0.0599, 0.1289, 0.0507], ["C", "8f", 0.061, 0.6005, 0.8514], ["C", "8f", 0.086, 0.4786, 0.9166], ["C", "8f", 0.1043, 0.5549, 0.8088], ["C", "8f", 0.1574, 0.3156, 0.9341], ["C", "8f", 0.1982, 0.2766, 0.8892], ["O", "8f", 0.0461, 0.5131, 0.9577], ["O", "8f", 0.1006, 0.1036, 0.6792], ["O", "8f", 0.1509, 0.275, 0.6013], ["O", "8f", 0.2019, 0.4324, 0.7006], ["N", "8f", 0.1512, 0.2691, 0.6616], ["N", "8f", 0.1714, 0.3942, 0.8278], ["H", "8f", 0.0074, 0.2677, 0.3364], ["H", "8f", 0.0889, 0.3568, 0.2587], ["H", "8f", 0.1784, 0.2148, 0.9832], ["H", "8f", 0.201, 0.3579, 0.7936], ["H", "8f", 0.2521, 0.1463, 0.8991]], "relaxed_in": "r²SCAN+rVV10", "starting_structure": "a measured one from the Crystallography Open Database"}, "values": {"filled_shells": {"Ag 4d": {"electrons_per_atom": 9.9, "centre_eV": -1.76, "lower_mark_eV": -3.3, "upper_mark_eV": -0.6}, "C 2p": {"electrons_per_atom": 2.7, "centre_eV": -5.7, "lower_mark_eV": -10.5, "upper_mark_eV": -1.7}, "O 2p": {"electrons_per_atom": 4.6, "centre_eV": -4.1, "lower_mark_eV": -9.0, "upper_mark_eV": -1.0}, "N 2p": {"electrons_per_atom": 2.7, "centre_eV": -7.79, "lower_mark_eV": -10.9, "upper_mark_eV": -3.4}, "H 1s": {"electrons_per_atom": 0.7, "centre_eV": -7.04, "lower_mark_eV": -11.1, "upper_mark_eV": -4.5}}, "shares_within_0.3_eV_of_the_valence_band_top_percent": {"Ag 4d": 44, "O 2p": 43, "C 2p": 8, "N 2p": 2, "the rest": 3}, "shares_within_0.3_eV_of_the_conduction_band_bottom_percent": {"O 2p": 47, "N 2p": 33, "C 2p": 9, "Ag 4d": 1, "H 1s": 1, "the rest": 10}, "shares_of_the_highest_filled_state_percent": {"Ag 4d": 46, "O 2p": 46, "C 2p": 4, "H 1s": 1, "the rest": 4}, "shares_of_the_lowest_empty_state_percent": {"O 2p": 37, "N 2p": 29, "C 2p": 24, "H 1s": 1, "the rest": 9}}, "ground_state": {"method": "r²SCAN+rVV10", "program": "our DFT code", "energy_above_hull_meV_per_atom": 442, "magnetic_order": "none"}, "notes_on_the_results": {"notes": ["What a shell has below the lowest energy that is counted, as in the 2s bands of N, O and F, is left out, so its count can be short. That limit may run through a band here, so the marks and centres of C 2p, N 2p and H 1s may depend on it.", "The remaining notes are on the crystal's structure and ground state.", "The crystal's relaxation moved far from the starting structure.", "Its volume ends 7% smaller than in the measured structure from which it began. The calculation leaves out thermal and zero-point expansion."]}, "run_times": {"this_property": ["Our DFT code, r²SCAN+rVV10 single point with density of states (68 atoms, 8×8×8 k-mesh, 16×16×16 k-mesh for the density of states): 28 min on 16 vCPUs (AMD EPYC)."]}}